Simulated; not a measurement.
{"formula": "TiRuOsSi", "space_group": "F-43m", "property": "spin–orbit splittings at the band edges", "method": {"name": "r²SCAN with spin–orbit coupling", "program": "dft", "known_error": "In our tests on 11 semiconductors with no atom heavier than tellurium, r²SCAN's split-off energies were typically 5% under the measured ones (in Carrier and Wei, arXiv:cond-mat/0403409), while its gaps are usually too narrow, and its spin splittings have had only one test against measurement (Sakano et al., arXiv:1205.3005)."}, "notes": ["The bands, and so the gap, were made self-consistent with spin–orbit coupling, with no atom moved.", "The remaining notes are on the crystal's structure and ground state.", "In an intermetallic compound, boride, carbide or silicide of a transition metal, the gap in r²SCAN can be too wide as well as too narrow."], "structure": {"cell": {"a": 5.983}, "sites": [["Ti", "4a", 0, 0, 0], ["Ru", "4c", 0.25, 0.25, 0.25], ["Os", "4d", 0.75, 0.75, 0.75], ["Si", "4b", 0.5, 0.5, 0.5]], "relaxed_in": "r²SCAN", "starting_structure": "a calculated one from the Open Quantum Materials Database"}, "values": {"r²SCAN_gap_without_the_coupling_eV": 0.09, "r²SCAN_gap_with_the_coupling_eV": 0.0}, "ground_state": {"method": "r²SCAN", "program": "dft", "energy_above_hull_meV_per_atom": 0, "magnetic_order": "none"}, "notes_on_the_results": {"notes": ["With the coupling any gap is under 0.05 eV in this functional, so there are no band edges to tell of.", "HSE06 with the coupling keeps a gap, of 0.67 eV."]}, "run_times": {"this_property": ["r²SCAN+SOC single point with band energies (4 atoms, 8×8×8 k-mesh, with a search for the band edges over many further k-points): 10 s on 4 vCPUs (AMD EPYC)."]}}